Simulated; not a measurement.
{"formula": "BaAu2SnSeS3", "space_group": "P1", "property": "lattice thermal conductivity", "of": {"temperature_K": 300}, "method": {"name": "the phonons' Boltzmann equation with three-phonon, four-phonon and isotope scattering, and wave-like tunnelling between branches, on forces from r²SCAN+rVV10", "program": "The DFT code, phono3py 4.13 and FourPhonon 1.3, with our own scripts for the force constants", "known_error": "In our test of r²SCAN near 300 K on 44 crystals that are bonded in three dimensions, it lay typically 13% above single crystals' measured values and 50% above polycrystals', and one in ten was off by a factor of 2."}, "notes": ["Se and S are ordered here on sites with like surroundings, over which a real sample may mix them at random. The conductivity is the ordered model's. Scattering by disorder is left out, so the disordered alloy's may be several times lower, above all where it mixes unlike masses.", "The conductivity is a mean over directions, for the perfect lattice as it is at 0 K, whether or not that survives to this temperature.", "The force constants were fitted to the forces in 296 randomly displaced supercells, with Born charges found by perturbation theory with r²SCAN.", "The strongest bonds set the cubic forces' share, which says little of a loosely held atom.", "The carriers' medians are weighted by the heat that each mode carries, and that of the free path needn't be the product of the other two. These medians follow whichever modes still carry the heat, so more scattering can raise them.", "The carriers' speed along a direction is only its part that way, and the figures that name no direction are of the mean.", "Branches are counted from the lowest at each wavevector.", "The phonons' mesh has 1,331 wavevectors, and a listed mode's share of the heat is that of all its equivalent wavevectors together. The modes nearest Γ also stand for the longer waves that the mesh misses, so their shares, and those of the lowest frequencies, depend on the mesh.", "Tunnelling between branches is in the conductivity, and is left out of the shares of the heat and of the medians.", "An element's sites are numbered in the order in which the structure lists them.", "Wavevectors q are in the reciprocal axes of the conventional cell.", "The values leave out spin–orbit coupling."], "caution": "The crystal's structure or ground state is in some doubt; see the notes after the results.", "structure": {"cell": {"a": 6.552, "b": 6.53, "c": 6.57, "alpha": 119.42, "beta": 102.71, "gamma": 105.9}, "sites": [["Ba", "1a", 0, 0, 0], ["Au", "1a", 0.3228, 0.504, 0.8239], ["Au", "1a", 0.6934, 0.4989, 0.1655], ["Sn", "1a", 0.5023, 0.0072, 0.497], ["Se", "1a", 0.5038, 0.6004, 0.4594], ["S", "1a", 0.1531, 0.0456, 0.5383], ["S", "1a", 0.496, 0.9617, 0.1053], ["S", "1a", 0.8568, 0.3851, 0.8709]], "relaxed_in": "r²SCAN+rVV10", "starting_structure": "a calculated one from the Open Quantum Materials Database"}, "values": {"conductivity_W_per_m_K": 0.94, "conductivity_by_axis_W_per_m_K": {"a": 0.89, "b": 0.89, "c": 0.84}, "principal_conductivities_W_per_m_K": [0.55, 0.94, 1.3], "isotopically_pure_conductivity_W_per_m_K": 0.94, "conductivity_in_100_nm_grains_W_per_m_K": 0.74, "conductivity_by_axis_within_one_100_nm_grain_W_per_m_K": {"a": 0.71, "b": 0.7, "c": 0.68}, "frequency_below_which_heat_is_carried_in_100_nm_grains_cm-1": {"50%": 30, "90%": 75}, "percent_of_heat_by_the_lowest_three_branches_in_100_nm_grains": 69, "lattice_thermal_diffusivity_mm2_per_s": 0.64, "isochoric_heat_capacity_MJ_per_m3_K": 1.46, "heat_carriers": {"median_free_path_nm": 13, "median_speed_km_per_s": 1.2, "median_lifetime_ps": 11, "percent_of_heat_capacity_that_carries_half_the_heat": 1.4}, "heat_carriers_along_the_best_direction": {"median_speed_km_per_s": 0.97, "median_lifetime_ps": 10, "percent_of_heat_capacity_that_carries_half_the_heat": 1.1}, "heat_carriers_along_the_worst_direction": {"median_speed_km_per_s": 0.86, "median_lifetime_ps": 12, "percent_of_heat_capacity_that_carries_half_the_heat": 0.53}, "frequency_below_which_heat_is_carried_cm-1": {"50%": 26, "90%": 68}, "percent_of_heat_by_frequency_cm-1": {"0 to 10": 12, "10 to 20": 24, "20 to 30": 23, "30 to 40": 15, "40 to 50": 7, "50 to 60": 7, "60 to 70": 3, "70 to 80": 2, "80 to 90": 2, "90 to 100": 2, "over 100": 3}, "percent_of_heat_by_branch": {"1": 22, "2": 28, "3": 25, "4": 3, "5": 3, "6": 2, "7 to 24": 17}, "modes_that_carry_the_most_heat": [{"branch": 3, "at": "q = (1/11, −1/11, 0)", "equivalent_wavevectors": 2, "frequency_cm-1": 18, "speed_km_per_s": 3.0, "lifetime_ps": 37, "percent_of_heat": 2.1}, {"branch": 2, "at": "q = (0, 0, 1/11)", "equivalent_wavevectors": 2, "frequency_cm-1": 10, "speed_km_per_s": 1.6, "lifetime_ps": 120, "percent_of_heat": 1.9}, {"branch": 3, "at": "q = (0, 0, 1/11)", "equivalent_wavevectors": 2, "frequency_cm-1": 17, "speed_km_per_s": 3.0, "lifetime_ps": 32, "percent_of_heat": 1.7}, {"branch": 3, "at": "q = (1/11, 0, 0)", "equivalent_wavevectors": 2, "frequency_cm-1": 13, "speed_km_per_s": 2.4, "lifetime_ps": 46, "percent_of_heat": 1.6}, {"branch": 3, "at": "q = (0, 1/11, −1/11)", "equivalent_wavevectors": 2, "frequency_cm-1": 13, "speed_km_per_s": 2.3, "lifetime_ps": 46, "percent_of_heat": 1.5}, {"branch": 1, "at": "q = (0, 1/11, 0)", "equivalent_wavevectors": 2, "frequency_cm-1": 7, "speed_km_per_s": 1.5, "lifetime_ps": 110, "percent_of_heat": 1.5}, {"branch": 2, "at": "q = (1/11, −1/11, 0)", "equivalent_wavevectors": 2, "frequency_cm-1": 10, "speed_km_per_s": 1.7, "lifetime_ps": 82, "percent_of_heat": 1.4}, {"branch": 3, "at": "q = (1/11, −1/11, 1/11)", "equivalent_wavevectors": 2, "frequency_cm-1": 19, "speed_km_per_s": 2.3, "lifetime_ps": 42, "percent_of_heat": 1.2}], "heat_capacity_weighted_anharmonic_linewidth_percent_of_frequency": 3.2, "cubic_forces_at_classical_thermal_displacements_percent_of_harmonic": 22, "four_phonon_percent_of_heat_carrying_phonons_scattering": 14, "tunnelling_percent_of_conductivity": 8}, "ground_state": {"method": "r²SCAN+rVV10", "program": "dft", "energy_above_hull_meV_per_atom": 32, "magnetic_order": "none"}, "notes_on_the_results": {"notes": ["The direction of the lowest principal value lies 47° from c.", "The conductivity would be 17% higher without four-phonon scattering, and unchanged in the relaxation-time approximation.", "Our own correction for the longest sound waves, which phono3py's mesh samples poorly, gives 10% of the conductivity.", "The grains' walls are taken to scatter every phonon. The conductivity in grains includes 0.07 W/(m K) of tunnelling, which was calculated again with the walls' scattering added to the modes' widths. The values by axis within one grain include tunnelling.", "Tunnelling isn't calculated again for the mean values without four-phonon scattering and with one isotope of each element, but is held at 0.07 W/(m K).", "By the fitted force constants, the lowest optical mode at Γ is 36 cm⁻¹, with 65% of its kinetic energy on Ba and 17% on Au (13% on Au2); and the lowest mode of the waves that double the cell, at q = (1/2, 0, 1/2), is 16 cm⁻¹, with 33% of its kinetic energy on Au (24% on Au2), 19% on Se, 19% on Sn, 15% on S and 14% on Ba. Under 40 cm⁻¹ the fit can be off by tens of cm⁻¹, and can hide a weak instability. A mode can be low because its atoms are heavy, so these shares needn't show which atom is held most loosely.", "A separate calculation of its harmonic spectrum, by frozen waves, found no imaginary mode at its own wavevectors.", "The remaining notes are on the crystal's structure and ground state.", "At its size, the gap in r²SCAN+rVV10 is typically 20 to 40% too narrow, by our tests, and can be under half the real one."]}, "run_times": {"this_property": ["Drawing of randomly displaced supercells: 1 s on 4 vCPUs (AMD EPYC).", "r²SCAN+rVV10 single point, 214 runs: from 7 s (32 atoms, 2×2×2 k-mesh) to 18 s (40 atoms, 9 k-points) on 16 vCPUs (AMD EPYC), summing to 39 min.", "r²SCAN+rVV10 single point, 86 runs (24 atoms): from 14 s (9 k-points) to 28 s (12 k-points) on 4 vCPUs (AMD EPYC), summing to 30 min.", "r²SCAN DFPT permittivity and Born charges with their ground state (8 atoms, 5×5×5 k-mesh, further k-points of its own for the field's response): 49 s on 16 vCPUs (AMD EPYC).", "phono3py and FourPhonon, phonon Boltzmann transport with three-phonon scattering and randomly sampled four-phonon processes, after a fit of force constants to given forces (8 atoms, 1,331 three-phonon q-points): 18 min on 16 vCPUs (AMD EPYC).", "Together these used 17 vCPU-hours."]}}